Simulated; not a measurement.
{"formula": "Sr3Au6Sn2Si", "space_group": "P-3m1", "property": "electric field gradients and quadrupole couplings", "method": {"name": "r²SCAN", "program": "dft", "known_error": "These runs use's own PAW data, which differ from the ground state's."}, "notes": ["The gradients are for atoms at rest. Vzz is the tensor's principal value of largest size. A coupling is the size of eQVzz/h, for the isotope's tabulated quadrupole moment Q (Stone, IAEA, INDC(NDS)-0833, 2021). A site's number counts its element's sites in the structure's order.", "Spin–orbit coupling is left out, which can move the gradients at and beside Au and Sn. In our tests it moved some heavy elements' by next to nothing, and Bi's in Bi₂Se₃ by over half."], "caution": "Some of these results are doubtful; see the notes after them.", "structure": {"cell": {"a": 6.529, "c": 8.36}, "sites": [["Sr", "1a", 0, 0, 0], ["Sr", "2d", "1/3", "2/3", 0.3262], ["Au", "6i", 0.1747, 0.8253, 0.6732], ["Sn", "2d", "1/3", "2/3", 0.9181], ["Si", "1b", 0, 0, 0.5]], "relaxed_in": "r²SCAN", "starting_structure": "a calculated one from the Alexandria database"}, "values": {"sites": {"Sr1": {"Vzz_1e21_V_per_m2": -3.27, "asymmetry": 0.0, "isotope": "87Sr", "quadrupole_coupling_size_MHz": 24.1, "highest_NQR_line_MHz": 4.01}, "Sr2": {"Vzz_1e21_V_per_m2": 1.07, "asymmetry": 0.0, "isotope": "87Sr", "quadrupole_coupling_size_MHz": 7.93, "highest_NQR_line_MHz": 1.32}, "Au": {"Vzz_1e21_V_per_m2": -31.0, "asymmetry": 0.2, "Vzz_axis": "along its bonds to Si and Sn", "isotope": "197Au", "quadrupole_coupling_size_MHz": 410, "highest_NQR_line_MHz": 206}, "Sn": {"Vzz_1e21_V_per_m2": -12.2, "asymmetry": 0.0}, "Si": {"Vzz_1e21_V_per_m2": 1.59, "asymmetry": 0.0}}}, "ground_state": {"method": "r²SCAN", "program": "dft", "energy_above_hull_meV_per_atom": 105, "magnetic_order": "none"}, "notes_on_the_results": {"notes": ["By Löwdin's projections in the DFT code, Au's d orbitals hold 9.68 electrons, and dxy + dx²−y² − (dxz + dyz)/2 − dz² is +0.10, with z along the axis of Vzz. These counts move charge from anions to cations, so they compare only between sites with like neighbours, and to about 0.03 electron. A positive imbalance makes Vzz more positive, but uneven p orbitals, which aren't counted, often outweigh it.", "The gradient at Au is less sure than the known error says. Those of linear gold(I) were 11 to 38% too small, and those of square-planar gold(III) up to 1.9 mm/s off, most of all where the measured one is near zero.", "At Sr1, Sr2, Sn and Si, a coarser mesh of k-points may change the gradient by up to a quarter, or by 0.04 × 10²¹ V/m² where it is small."]}, "run_times": {"this_property": ["r²SCAN single point with electric field gradients (12 atoms, 800 k-points): 3.6 min on 4 vCPUs (Intel Xeon).", "r²SCAN single point with electric field gradients on a coarser k-mesh as a check (12 atoms, 288 k-points): 49 s on 4 vCPUs (Intel Xeon).", "r²SCAN single point (12 atoms, 288 k-points): 45 s on 4 vCPUs (Intel Xeon).", "Together these used 21 vCPU-minutes."]}}